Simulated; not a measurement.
{"what": "the N 1s, In 3d, Al 2p and O 1s XPS lines at a defect", "defect": "a vacancy of O", "passivant": "N", "place": "0.6 Å into the amorphous In₃GaZn₂O₈ from interface 2, amorphous In₃GaZn₂O₈ over amorphous Al₂O₃", "stack": "amorphous Al₂O₃ on amorphous In₃GaZn₂O₈", "series": ["XPS lines: the passivants of one O vacancy (at O135, a vacancy of O) in a stack of amorphous Al₂O₃ on amorphous In₃GaZn₂O₈, by the passivant", "XPS lines: N, at the vacancy that O135 leaves in a stack of amorphous Al₂O₃ on amorphous InGa₃Zn₂O₈, and in stacks made from the same glass, by the channel's share of In among In and Ga"], "model": "The clean cell has 270 atoms and is 11.0 × 11.0 Å in the plane. It repeats 15 Å of amorphous In₃GaZn₂O₈ and 12 Å of amorphous Al₂O₃, with no vacuum. The periodic stack has 15 Å of amorphous In₃GaZn₂O₈ and 12 Å of amorphous Al₂O₃, with two abrupt interfaces and no hydrogen. Both glasses were melted and quenched together, with walls to keep their cations from mixing, on the learned potential NEP89, and then annealed on the learned potential PET-MAD, while a restraint kept the layers from polarising along the normal. This one was chosen from 8 that r²SCAN relaxed, by their energies, gaps, built-in fields and odd coordinations. It was quenched as InGaZnO₄, and In then replaced half of the Ga, evenly in depth and on the sites with more neighbours. r²SCAN aged it by keeping whichever of 882 local disturbances lowered it, and relaxed its atoms and its period at a fixed area. The glass rearranged on that replacement, with atoms moving by up to 2.1 Å, so a site may have other neighbours than in the InGaZnO₄ stack. It is one model of many possible local structures.", "method": "XPS binding energies by ΔSCF in VASP 6.6.1, with plane waves to 420 eV and PAW potentials, in the screened hybrid HSE06, the meta-GGA r²SCAN and the GGA PBEsol, each self-consistent. A binding energy is the total energy with one core electron taken from one atom, less the ground state's, with the atoms held. The valence electrons relax about the hole. The hole is spherical and has no spin, and the other core electrons are frozen, so there are no multiplets, spin–orbit splittings, satellites or widths. The structures were relaxed beforehand in our DFT code's HSE06. The runs have the one k-point (¼, ¼, ¼). The electron leaves the cell, and the hole's periodic images are removed by this study's own solution of Komsa and Pasquarello's model, with the layers' calculated optical permittivities. That leaves a lone hole at its nearest interface, with the thick layer on each side going on for ever, and with any layer of under 8.5 Å between them as it is. No layer has free carriers. The defect has the lowest form that a search found near its site, from starts that were built by rule or proposed by learned potentials. It's named as it was built, and its bonds show what it became. Only a few of the added and near atoms have a hole. Most near ones were picked for a bond to an added atom or for the largest change of their potential in our DFT code, so they aren't typical. Each charge has the spin that a search for lower electronic states found in our DFT code, and keeps it with the hole. Of the charges that stayed at the defect, those given are up to three that HSE06 has lowest as the Fermi level crosses the upper half of the gap of amorphous In₃GaZn₂O₈, with the one at its top, and the neutral one of a bare O vacancy. None under −4 was tried, and those over +4 only for some impurities and added protons. The defect's own images are removed by that model too, with static permittivities, and its cell is lined up with the clean stack at the far atoms. The PAW files are Al_GW, Ga_d, In_d, N, O and Zn. VASP's warning from BRMIX comes once, as a charged cell's run starts from neutral atoms' densities, and is harmless there. Where mixing didn't settle, a run went on by direct minimisation, and any error from FEXCP is that first try's.", "known_errors": "Against measurements, this study's HSE06 values (r²SCAN's at metals) were off on average by 0.32 eV (28.4%) in 55 shifts of atoms at interfaces or defects (with the right sign in 50 of the 51 of 0.3 eV or more), 0.33 eV (12.1%) in 16 shifts between layers (with the right sign in 16 of the 16 of 0.3 eV or more) and 0.42 eV (42% of a typical shift of 1 eV) in 38 lines counted from another element's or from a metal's Fermi level. Our marks are 25% with nine right signs in ten for each of the first two groups, and 0.5 eV for the third. By those, the first misses. Without GeO₂'s values, whose miss led us to change Ge's PAW file, the first group was 0.29 eV (26.6%) off, and the first misses. 49 more measured values have no calculated one. A measured peak's assignment to a bonding is itself often inferred, and some were measured on another shell, as Ga's and Ge's 3d. Of the shifts in the first two groups, In's 2 were 0.20 eV (41%) off, too small; O's 12 were 0.50 eV (32.1%) off. As a test of the frozen core, HSE06's shifts between gas molecules were set against all-electron ΔSCF in PySCF: N 1s was, on average over 5 shifts, 0.07 eV (2%) off; In 3d was, in one shift, within 0.01 eV (1%); Al 2p was, on average over 2 shifts, 0.15 eV (12%) off; O 1s was, on average over 15 shifts, 0.02 eV (1%) off. In r²SCAN, a cell of twice the area moved six shifts in three clean stacks by up to 0.04 eV (4% of a shift of 1 eV), and a 4 × 4 mesh of k-points by up to 0.01. A shift between two layers includes this model's interface dipole. Its error can only be judged from the band offsets, which have the functional's own error too. Over this study's defects the size checks average 0.02, 0.03 and 0.07 eV at charges 0, ±1 and ±2 (about 9, 3 and 6% of the initial-state changes), though far-reaching forms have none. At ±3 and ±4, where few have one, the correction for the defect's images averages 0.4 eV (25%). No higher charge has one, so those are the least sure. ", "notes": ["With the defect in charge +5, the passivant has left the vacancy's neighbours, and bonds only to O256 and O121; the vacancy has moved or spread from the site that is named; O256 lies 2.6 Å from its own site in the clean stack; N271 lies 1.6 Å from the site of O135, on which it was put; 39 bonds beyond the defect's own atoms have formed or broken, so the changes include a rearrangement of the stack; the far atoms' levels scatter by up to 0.18 eV about the model of its charge (18% of a shift of 1 eV), so the correction and line-up that all its values share are less sure. ", "No value is given where it wasn't run, as r²SCAN's hole had drawn electrons into an empty level. That is so in HSE06 for N271 in charge +5.", "No value is given where the hole pulls an empty level under the filled ones, and draws electrons into it, which sudden photoemission need not do. That is so in r²SCAN and PBEsol for N271 in charge +5, In32 in charge +5 and O256 in charge +5.", "No value is given where a run didn't converge or gave no result. That is so in HSE06 for O256 in charge +5.", "A hole and its periodic images can pull an empty level under the filled ones, and the lowest state then has electrons in that level, which sudden photoemission need not put there. Where that happened or was likely, or the run didn't settle, the value is instead that of the state which direct minimisation reaches from the ground state's orbitals, with no empty bands, of which VASP warns. That is so in r²SCAN and PBEsol for N271 in charge +1."], "conventions": "A shift is positive where the binding energy is higher, and counts from a layer's mean line in the clean stack: In 3d and O 1s from that of the amorphous In₃GaZn₂O₈ and Al 2p and O 1s from that of the amorphous Al₂O₃. A mean line is that of the layer's regular inner atoms, with their mean initial state and the mean screening of up to three of them. A shift's initial-state part is that of the core's Kohn–Sham level in the ground state, and its final-state part is the rest, which comes from how the hole is screened. Where both layers have an element, each atom's shift counts from the layer in which it lies. No shift between the two layers is given, since this model's interface dipole is probably far from a real stack's. Each binding energy is calculated as a difference from the same line in a gas, and put on an absolute scale by the measured N 1s at 405.56 eV in NH₃ (as given in Huang, J. Chem. Theory Comput., 20, 7990, 2024), Al 2p at 79.33 eV in Al(C₅H₇O₂)₃ (as given in Schaaf, Lawrence Berkeley Laboratory preprint LBL-4176, 1975, on an old scale that is probably about 0.2 eV low) and O 1s at 539.9 eV in H₂O (as given in Huang, J. Chem. Theory Comput., 20, 7990, 2024). A shift uses no measured value. The valence edge of amorphous In₃GaZn₂O₈ is its bulk's, at the layer's middle in the clean stack, in each functional's own bands, and a crystal's includes spin–orbit coupling. Its distance from this cell's last filled level is our DFT code's, with r²SCAN's for PBEsol. A measurement from the Fermi level is higher by that level's height over the edge. An IAO charge is an atom's charge in our DFT code's intrinsic atomic orbitals, in HSE06, without the hole. Atoms keep their numbers in the clean stack. A depth counts from the plane that divides two layers, which an interface's own atoms can lie on either side of. Interface 1 is amorphous In₃GaZn₂O₈ under amorphous Al₂O₃. Interface 2 is amorphous In₃GaZn₂O₈ over amorphous Al₂O₃. Added atoms follow the last. A change is an atom's binding energy with the defect, less its own in the clean stack. Places in Å count from the defect's centre, with z across the layers. In the model of the images the defect is three Gaussian charges of either sign, at that centre and 4 Å above and below it, which add up to its own and are fitted to the far atoms' levels.", "mean_lines_of_the_clean_stack": [{"line": "In 3d", "layer": "amorphous In₃GaZn₂O₈", "inner_atoms": 18, "of_which_a_hole_counts_in_the_mean": 3, "shift_eV": "the zero", "In 3d binding energy from the valence edge of amorphous In₃GaZn₂O₈, less that of gaseous InCl₃ from the vacuum, eV": {"HSE06": -11.09, "r²SCAN": -10.31, "PBEsol": -10.1}, "standard_deviation_of_their_initial_state_shifts_in_PBEsol_eV": 0.25, "slope_of_the_layer's_initial_state_shifts_along_z_in_PBEsol_eV_per_nm": 0.07, "part of the line that is screening by the other layers, in the continuum model, eV": 0.03}, {"line": "O 1s", "layer": "amorphous In₃GaZn₂O₈", "inner_atoms": 47, "of_which_a_hole_counts_in_the_mean": 3, "shift_eV": "the zero", "O 1s binding energy from the valence edge of amorphous In₃GaZn₂O₈, eV": {"HSE06": 527.79, "r²SCAN": 528.61, "PBEsol": 528.94}, "standard_deviation_of_their_initial_state_shifts_in_PBEsol_eV": 0.36, "slope_of_the_layer's_initial_state_shifts_along_z_in_PBEsol_eV_per_nm": 0.07, "part of the line that is screening by the other layers, in the continuum model, eV": 0.03}, {"line": "Al 2p", "layer": "amorphous Al₂O₃", "inner_atoms": 25, "of_which_a_hole_counts_in_the_mean": 3, "shift_eV": "the zero", "Al 2p binding energy on a scale that puts the mean O 1s line of the amorphous Al₂O₃ at 531 eV, eV": {"HSE06": 74.49, "r²SCAN": 74.42, "PBEsol": 74.34}, "standard_deviation_of_their_initial_state_shifts_in_PBEsol_eV": 0.36, "slope_of_the_layer's_initial_state_shifts_along_z_in_PBEsol_eV_per_nm": 0.36, "part of the line that is screening by the other layers, in the continuum model, eV": -0.06}, {"line": "O 1s", "layer": "amorphous Al₂O₃", "inner_atoms": 37, "of_which_a_hole_counts_in_the_mean": 3, "shift_eV": "the zero", "standard_deviation_of_their_initial_state_shifts_in_PBEsol_eV": 0.4, "slope_of_the_layer's_initial_state_shifts_along_z_in_PBEsol_eV_per_nm": 0.36, "part of the line that is screening by the other layers, in the continuum model, eV": -0.06}], "the_same_atoms_in_the_clean_stack": [{"atom": "In32", "place": "1.1 Å into the amorphous In₃GaZn₂O₈ from interface 2", "bonds_angstrom": {"O256": 2.112, "O135": 2.142, "O209": 2.146, "O80": 2.167, "O257": 2.303, "O109": 2.308}, "iao_charge": 1.23, "In 3d shift, eV": {"HSE06": 0.26, "r²SCAN": 0.27, "PBEsol": 0.26}, "parts_of_PBEsol's_shift_eV": {"initial_state": 0.11, "final_state": 0.15}}, {"atom": "Al181", "place": "0.4 Å into the amorphous Al₂O₃ from interface 2", "bonds_angstrom": {"O135": 1.736, "O114": 1.737, "O208": 1.774, "O194": 1.779}, "iao_charge": 1.33, "Al 2p shift, eV": {"HSE06": -0.25, "r²SCAN": -0.28, "PBEsol": -0.25}, "parts_of_PBEsol's_shift_eV": {"initial_state": -0.17, "final_state": -0.08}}, {"atom": "O256", "place": "3.1 Å into the amorphous In₃GaZn₂O₈ from interface 2", "bonds_angstrom": {"Zn42": 1.972, "In32": 2.112, "Zn58": 2.121, "In35": 2.243}, "iao_charge": -1.06, "O 1s shift, eV": {"HSE06": -0.23, "r²SCAN": -0.21, "PBEsol": -0.17}, "parts_of_PBEsol's_shift_eV": {"initial_state": -0.11, "final_state": -0.06}}], "with_the_defect": [{"charge": "+5", "net_spin_moment_mu_B": 0, "Fermi levels at which our DFT code's HSE06 has it lowest of the charges that stayed at the defect, in eV over the valence edge of amorphous In₃GaZn₂O₈ where that layer comes nearest, in a gap of 2.26 eV": [0.0], "place": "2.1 Å into the amorphous In₃GaZn₂O₈ from interface 2", "new_bonds_angstrom": {"Ga5–O73": 2.14, "Ga5–O118": 1.88, "Ga15–O203": 2.18, "Ga16–O198": 2.19, "In23–O127": 2.11, "In27–O252": 2.12, "In33–O242": 2.36, "In34–O110": 2.36, "Zn42–O127": 2.18, "Zn46–O77": 2.07, "Zn46–O128": 2.1, "Zn48–O67": 2.14, "Zn48–O256": 2.25, "O121–Al181": 1.85, "O121–N271": 1.25, "O134–Al171": 2.13, "Al162–O239": 2.11, "Al170–O222": 1.8, "Al185–O236": 2.17, "O256–N271": 1.23}, "broken_bonds_angstrom": {"Ga5–O121": 3.41, "In9–O96": 3.0, "In26–O198": 3.28, "In27–O257": 3.36, "In29–O110": 2.54, "In32–O256": 3.82, "In33–O67": 3.07, "In33–O127": 3.24, "In34–O121": 4.34, "In35–O256": 3.9, "Zn42–O256": 4.65, "Zn46–O136": 3.2, "Zn48–O121": 3.11, "Zn58–O256": 2.59, "O89–Al143": 2.95, "O97–Al187": 3.03, "O118–Al143": 2.96, "Al150–O236": 2.8, "Al159–O249": 2.43, "Al165–O222": 2.92, "Al170–O252": 2.94}, "atoms_with_a_hole": [{"atom": "N271", "which": "added", "place": "2.1 Å into the amorphous In₃GaZn₂O₈ from interface 2", "bonds_angstrom": {"O256": 1.235, "O121": 1.247}, "bond_angles_degrees": [114], "iao_charge": 0.35}, {"atom": "In32", "which": "3.0 Å from the defect's centre", "place": "1.1 Å into the amorphous In₃GaZn₂O₈ from interface 2", "bonds_angstrom": {"O257": 2.04, "O80": 2.047, "O209": 2.051, "O109": 2.129}, "iao_charge": 1.25, "In 3d shift, eV": {"HSE06": 2.37}, "change_eV": {"HSE06": 2.11}}, {"atom": "Al181", "which": "2.9 Å from the defect's centre", "place": "0.4 Å into the amorphous Al₂O₃ from interface 2", "bonds_angstrom": {"O114": 1.717, "O208": 1.747, "O194": 1.79, "O121": 1.852}, "iao_charge": 1.35, "Al 2p shift, eV": {"HSE06": 1.89, "r²SCAN": 1.77, "PBEsol": 1.7}, "parts_of_PBEsol's_shift_eV": {"initial_state": 1.85, "final_state": -0.15}, "change_eV": {"HSE06": 2.14, "r²SCAN": 2.05, "PBEsol": 1.95}, "parts_of_PBEsol's_change_eV": {"initial_state": 2.02, "final_state": -0.07}}, {"atom": "O256", "which": "bonded to the added N", "place": "3.0 Å into the amorphous In₃GaZn₂O₈ from interface 2", "bonds_angstrom": {"N271": 1.235, "Zn48": 2.251}, "bond_angles_degrees": [123], "iao_charge": -0.41}], "near_atoms_angstrom": {"N271": [0.0, 0.0, 0.0], "O256": [0.39, -0.78, 0.87], "O121": [0.76, 0.07, -0.98], "O257": [-1.93, -1.63, -0.76], "O231": [0.04, 1.7, 2.28], "Al181": [0.83, 1.14, -2.49], "In32": [-2.77, 0.21, -1.02], "Zn58": [-1.71, -2.29, 1.04], "Zn48": [2.54, -1.42, 1.09], "In35": [-1.71, 2.44, 1.54], "In34": [0.62, -0.01, 3.35], "O109": [-2.66, 2.21, -0.31], "Ga5": [-1.05, -2.59, -2.1], "O76": [3.53, 0.29, 0.27], "O114": [1.8, 2.45, -1.96], "O208": [-0.69, 1.55, -3.25], "O89": [0.76, -2.53, -2.58]}, "PBEsol's initial-state changes of the near atoms' lines, with no hole, eV": {"O256 1s": 3.93, "O121 1s": 3.83, "O257 1s": 1.74, "O231 1s": 1.2, "Al181 2p": 2.02, "In32 3d": 2.03, "Zn58 2p": 1.02, "Zn48 2p": 1.31, "In35 3d": 1.32, "In34 3d": 0.93, "O109 1s": 1.71, "Ga5 2p": 1.1, "O76 1s": 0.82, "O114 1s": 0.96, "O208 1s": 1.34, "O89 1s": 0.74}}, {"charge": "+1", "net_spin_moment_mu_B": 0, "Fermi levels at which our DFT code's HSE06 has it lowest of the charges that stayed at the defect, in eV over the valence edge of amorphous In₃GaZn₂O₈ where that layer comes nearest, in a gap of 2.26 eV": [1.25, 1.62], "place": "0.1 Å into the amorphous In₃GaZn₂O₈ from interface 2", "new_bonds_angstrom": {"Ga5–N271": 2.04, "In32–N271": 2.25, "O73–N271": 1.54, "O134–Al171": 2.19, "Al181–N271": 1.89}, "atoms_with_a_hole": [{"atom": "N271", "which": "added", "place": "0.1 Å into the amorphous In₃GaZn₂O₈ from interface 2", "bonds_angstrom": {"O73": 1.54, "Al181": 1.885, "Ga5": 2.036, "In32": 2.25}, "iao_charge": -0.59, "N 1s binding energy from the valence edge of amorphous In₃GaZn₂O₈, eV": {"HSE06": 397.17, "r²SCAN": 397.79, "PBEsol": 398.1}}, {"atom": "In32", "which": "bonded to the added N", "place": "1.1 Å into the amorphous In₃GaZn₂O₈ from interface 2", "bonds_angstrom": {"O256": 2.094, "O80": 2.131, "O209": 2.18, "N271": 2.25, "O109": 2.331, "O257": 2.341}, "iao_charge": 1.19, "In 3d shift, eV": {"HSE06": 0.56, "r²SCAN": 0.54, "PBEsol": 0.51}, "parts_of_PBEsol's_shift_eV": {"initial_state": 0.46, "final_state": 0.05}, "change_eV": {"HSE06": 0.3, "r²SCAN": 0.27, "PBEsol": 0.25}, "parts_of_PBEsol's_change_eV": {"initial_state": 0.35, "final_state": -0.1}}, {"atom": "Al181", "which": "bonded to the added N", "place": "0.5 Å into the amorphous Al₂O₃ from interface 2", "bonds_angstrom": {"O114": 1.709, "O208": 1.771, "O194": 1.778, "N271": 1.885}, "iao_charge": 1.31, "Al 2p shift, eV": {"HSE06": 0.37, "r²SCAN": 0.32, "PBEsol": 0.32}, "parts_of_PBEsol's_shift_eV": {"initial_state": 0.5, "final_state": -0.18}, "change_eV": {"HSE06": 0.63, "r²SCAN": 0.59, "PBEsol": 0.57}, "parts_of_PBEsol's_change_eV": {"initial_state": 0.67, "final_state": -0.1}}, {"atom": "O256", "which": "3.4 Å from the defect's centre", "place": "3.1 Å into the amorphous In₃GaZn₂O₈ from interface 2", "bonds_angstrom": {"Zn42": 1.995, "In32": 2.094, "Zn58": 2.147, "In35": 2.246}, "iao_charge": -1.05, "O 1s shift, eV": {"HSE06": 0.02, "r²SCAN": 0.03, "PBEsol": 0.04}, "parts_of_PBEsol's_shift_eV": {"initial_state": 0.15, "final_state": -0.11}, "change_eV": {"HSE06": 0.25, "r²SCAN": 0.24, "PBEsol": 0.21}, "parts_of_PBEsol's_change_eV": {"initial_state": 0.27, "final_state": -0.06}}], "near_atoms_angstrom": {"N271": [0.0, 0.0, 0.0], "O73": [-0.34, -0.34, -1.46], "Al181": [1.22, 1.33, -0.56], "Ga5": [0.32, -1.77, 0.96], "In32": [-1.95, 0.49, 1.01], "Al166": [-1.26, 1.19, -1.97], "Al160": [1.23, -1.21, -1.98], "O194": [2.19, 0.21, -1.54], "O257": [-1.54, -1.78, 1.39], "O208": [0.08, 2.28, -1.52], "O89": [1.24, -2.46, -0.77], "O121": [1.16, -1.13, 2.55], "O209": [-2.6, 1.28, -0.91], "O114": [2.19, 2.5, 0.23], "O256": [-1.42, 0.33, 3.03], "O109": [-2.08, 2.72, 1.66], "O118": [-1.33, -3.52, -0.96]}, "PBEsol's initial-state changes of the near atoms' lines, with no hole, eV": {"O73 1s": 3.78, "Al181 2p": 0.67, "Ga5 2p": 0.32, "In32 3d": 0.35, "Al166 2p": 1.06, "Al160 2p": 1.47, "O194 1s": 0.59, "O257 1s": 0.09, "O208 1s": 0.53, "O89 1s": 0.31, "O121 1s": 0.26, "O209 1s": 0.26, "O114 1s": 0.36, "O256 1s": 0.27, "O109 1s": 0.17, "O118 1s": 0.21}}, {"charge": "−1", "net_spin_moment_mu_B": 0, "Fermi levels at which our DFT code's HSE06 has it lowest of the charges that stayed at the defect, in eV over the valence edge of amorphous In₃GaZn₂O₈ where that layer comes nearest, in a gap of 2.26 eV": [1.78, 2.26], "place": "0.1 Å into the amorphous In₃GaZn₂O₈ from interface 2", "new_bonds_angstrom": {"Ga5–N271": 1.91, "In32–N271": 2.1, "O73–Al151": 1.88, "Al181–N271": 1.8}, "broken_bonds_angstrom": {"Al151–O233": 2.76}, "atoms_with_a_hole": [{"atom": "N271", "which": "added", "place": "0.1 Å into the amorphous In₃GaZn₂O₈ from interface 2", "bonds_angstrom": {"Al181": 1.797, "Ga5": 1.908, "In32": 2.096}, "bond_angles_degrees": [99, 125, 127], "iao_charge": -1.04, "N 1s binding energy from the valence edge of amorphous In₃GaZn₂O₈, eV": {"HSE06": 393.39, "r²SCAN": 394.12, "PBEsol": 394.64}}, {"atom": "In32", "which": "bonded to the added N", "place": "1.1 Å into the amorphous In₃GaZn₂O₈ from interface 2", "bonds_angstrom": {"N271": 2.096, "O256": 2.135, "O80": 2.166, "O209": 2.178, "O109": 2.33, "O257": 2.397}, "iao_charge": 1.16, "In 3d shift, eV": {"HSE06": -0.45, "r²SCAN": -0.42, "PBEsol": -0.36}, "parts_of_PBEsol's_shift_eV": {"initial_state": -0.42, "final_state": 0.06}, "change_eV": {"HSE06": -0.71, "r²SCAN": -0.69, "PBEsol": -0.63}, "parts_of_PBEsol's_change_eV": {"initial_state": -0.53, "final_state": -0.1}}, {"atom": "Al181", "which": "bonded to the added N", "place": "0.4 Å into the amorphous Al₂O₃ from interface 2", "bonds_angstrom": {"O114": 1.74, "O208": 1.785, "N271": 1.797, "O194": 1.8}, "iao_charge": 1.25, "Al 2p shift, eV": {"HSE06": -1.05, "r²SCAN": -1.05, "PBEsol": -0.96}, "parts_of_PBEsol's_shift_eV": {"initial_state": -0.71, "final_state": -0.25}, "change_eV": {"HSE06": -0.79, "r²SCAN": -0.77, "PBEsol": -0.71}, "parts_of_PBEsol's_change_eV": {"initial_state": -0.54, "final_state": -0.17}}, {"atom": "O256", "which": "3.3 Å from the defect's centre", "place": "3.2 Å into the amorphous In₃GaZn₂O₈ from interface 2", "bonds_angstrom": {"Zn42": 1.966, "In32": 2.135, "Zn58": 2.147, "In35": 2.23}, "iao_charge": -1.06, "O 1s shift, eV": {"HSE06": -0.5, "r²SCAN": -0.48, "PBEsol": -0.43}, "parts_of_PBEsol's_shift_eV": {"initial_state": -0.33, "final_state": -0.1}, "change_eV": {"HSE06": -0.28, "r²SCAN": -0.27, "PBEsol": -0.26}, "parts_of_PBEsol's_change_eV": {"initial_state": -0.22, "final_state": -0.04}}], "near_atoms_angstrom": {"N271": [0.0, 0.0, 0.0], "Al181": [1.24, 1.18, -0.54], "Ga5": [0.36, -1.69, 0.81], "In32": [-1.81, 0.43, 0.97], "Al166": [-1.09, 0.88, -1.95], "O208": [0.16, 2.16, -1.57], "O194": [2.28, 0.07, -1.51], "O257": [-1.47, -1.91, 1.37], "Al160": [1.25, -1.25, -2.16], "O73": [-0.1, -0.36, -2.83], "O209": [-2.54, 1.05, -0.99], "O89": [1.22, -2.51, -0.92], "O121": [1.2, -1.28, 2.56], "O114": [2.26, 2.4, 0.17], "O256": [-1.34, 0.23, 3.04], "O109": [-2.01, 2.65, 1.64], "O96": [0.74, -3.76, 0.99]}, "PBEsol's initial-state changes of the near atoms' lines, with no hole, eV": {"Al181 2p": -0.54, "Ga5 2p": -0.38, "In32 3d": -0.53, "Al166 2p": 0.16, "O208 1s": -0.5, "O194 1s": -0.31, "O257 1s": -0.54, "Al160 2p": 0.16, "O73 1s": 0.57, "O209 1s": -0.61, "O89 1s": -0.39, "O121 1s": -0.23, "O114 1s": -0.19, "O256 1s": -0.22, "O109 1s": -0.25, "O96 1s": -0.05}}], "agreement_of_the_functionals_on_the_changes": {"margin": 0.1, "all methods": {"on_each_atom's_sign": {"agree": 7, "disagree": 0}, "on_each_pair's_order": {"agree": 19, "disagree": 0, "too_close_to_tell": 2}}, "r²SCAN against HSE06": {"on_each_atom's_sign": {"agree": 7, "disagree": 0}, "on_each_pair's_order": {"agree": 19, "disagree": 0, "too_close_to_tell": 2}, "mean_difference": -0.0171, "mean_absolute_difference_as_percent_of_the_mean_size": 4.3, "mean_absolute_difference_in_changes_between_atoms_as_percent_of_their_mean_size": 4.1}, "PBEsol against HSE06": {"on_each_atom's_sign": {"agree": 7, "disagree": 0}, "on_each_pair's_order": {"agree": 19, "disagree": 0, "too_close_to_tell": 2}, "mean_difference": -0.0229, "mean_absolute_difference_as_percent_of_the_mean_size": 10.2, "mean_absolute_difference_in_changes_between_atoms_as_percent_of_their_mean_size": 9.6}}, "median minutes for one hole on 32 CPUs, with each functional starting from the last one's orbitals": {"PBEsol": 5.7, "r²SCAN": 5.8, "HSE06": 52.8}, "run_times": ["single points of the ground state in VASP, in PBEsol, then r²SCAN, then HSE06, 4 runs (270 atoms): 4,711 to 11,334 s each on 32 vCPUs (AMD EPYC, Intel Xeon).", "single points with a core hole in VASP, in PBEsol, then r²SCAN, then HSE06, 26 runs (270 atoms): 1,735 to 20,518 s each on 32 vCPUs (AMD EPYC, Intel Xeon).", "single points with a core hole in VASP, in PBEsol, then r²SCAN, 2 runs (270 atoms): 1,136 to 2,134 s each on 32 vCPUs (AMD EPYC).", "single points with a core hole and no empty bands in VASP, from PBEsol's ground state, in PBEsol, then r²SCAN (270 atoms): 1,901 s on 32 vCPUs (AMD EPYC)."]}